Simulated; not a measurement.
{"formula": "Ti2Mo3Si4", "space_group": "P2_1/c", "property": "relaxed structure and formation energy", "method": {"name": "r²SCAN", "program": "dft", "known_error": "On alloys and other crystals with few anions or none in our tests, it missed measured formation enthalpies by 0.05 eV per atom and volumes by 1.5% on average. Its competing phases and elements may have used any of our builds. Put on one zero, their energies agreed within 0.13 meV per atom in nine of ten, but about one magnetic run in fifty ended in another state."}, "notes": ["A learned potential took the relaxation's first steps, and DFT finished it. No distortion of lower symmetry was looked for, except any that an order of spins or orbitals brings, so the crystal may be unstable against one.", "In our tests the cohesive energies of 22 transition metals missed by 0.4 eV per atom on average, and a compound carries its elements' errors in proportion.", "The states at the Fermi level are averaged over about 0.1 eV.", "A label such as Mo1 counts that element's sites, in the structure's order.", "The formation energy is relative to ω-Ti (lower in r²SCAN than its usual form), bcc Mo and diamond Si."], "structure": {"cell": {"a": 6.562, "b": 6.632, "c": 6.419, "beta": 109.15}, "sites": [["Ti", "4e", 0.3078, 0.1682, 0.4365], ["Mo", "2a", 0, 0, 0], ["Mo", "4e", 0.2565, 0.6681, 0.2516], ["Si", "4e", 0.0086, 0.1318, 0.632], ["Si", "4e", 0.4192, 0.5365, 0.6452]], "relaxed_in": "r²SCAN", "before_relaxation": {"source": "a calculated one from the Alexandria database", "space_group": "P2_1/c", "cell": {"a": 6.581, "b": 6.674, "c": 6.442, "beta": 109.2}, "sites": [["Ti", "4e", 0.3099, 0.1675, 0.4383], ["Mo", "2a", 0, 0, 0], ["Mo", "4e", 0.2563, 0.6677, 0.2519], ["Si", "4e", 0.01, 0.1325, 0.6325], ["Si", "4e", 0.4189, 0.5364, 0.6463]]}}, "values": {"formation_energy_eV_per_atom": -0.578, "energy_above_hull_meV_per_atom": 40, "cohesive_energy_eV_per_atom": 5.57, "band_gap_eV": 0.0, "states_at_fermi_level_per_eV_per_atom": 0.66, "unenhanced_sommerfeld_coefficient_mJ_per_K2_per_mol_of_atoms": 1.55, "density_g_per_cm3": 6.24, "volume_Å3_per_atom": 14.66, "magnetic_order": "none", "dimensions_of_bonding": 3, "is_polar": false, "nearest_neighbours_Å": {"Si–Si": 2.41, "Mo–Si": 2.43, "Ti–Si": 2.6}, "neighbours": {"Ti": "7 Si at 2.60 to 2.83 Å, 4 Mo (1 at 3.08 and 3 at 3.10 Å) and 3 Ti (1 at 3.26 and 2 at 3.39 Å)", "Mo1": "6 Si (2 at 2.54, 2 at 2.58 and 2 at 2.61 Å), 4 Mo (2 at 2.89 and 2 at 2.92 Å) and 4 Ti (2 at 3.08 and 2 at 3.10 Å)", "Mo2": "6 Si at 2.43 to 2.55 Å, 2 Mo at 2.89 and 2.92 Å and 2 Ti at 3.10 Å", "Si1": "1 Si at 2.41 Å, 5 Mo at 2.49 to 2.58 Å and 3 Ti (1 at 2.63, 1 at 2.67 and 1 at 2.80 Å)", "Si2": "4 Mo (2 at 2.43, 1 at 2.55 and 1 at 2.61 Å), 1 Si at 2.48 Å and 4 Ti at 2.60 to 2.83 Å"}, "lowest_mixture_of_other_formulas": [{"formula": "Ti2Mo3Si3", "space_group": "P1", "share_of_atoms": 0.593, "formation_energy_eV_per_atom": -0.632, "structure_is_from": "our own calculations"}, {"formula": "MoSi2", "space_group": "I4/mmm", "share_of_atoms": 0.222, "formation_energy_eV_per_atom": -0.471, "structure_is_from": "the Materials Project"}, {"formula": "Ti2MoSi2", "space_group": "P4/mbm", "share_of_atoms": 0.185, "formation_energy_eV_per_atom": -0.751, "structure_is_from": "Alexandria"}], "energy_above_that_mixture_meV_per_atom": 40}, "notes_on_the_results": {"notes": ["The hull is built from a list of measured and predicted phases of these elements, in the same method. Most of those were relaxed by a learned potential and then loosely by DFT, which in a few left the potential's cell as it was. Where a further search of such a phase's structure and magnetic order ended lower and lowers the hull, that result counts.", "Another structure of this formula, one built by analogy with a form of Lu₂Mo₃Si₄, in space group Pnma, lies 29 meV per atom below the crystal. That structure has a formation energy of −0.607 eV per atom and 14.6 Å³ per atom, and is listed with 36 atoms in its primitive cell. On its own mesh of k-points, that structure's gap is zero in r²SCAN.", "The relaxed crystal is itself among the listed phases, one from Alexandria.", "No lower state came from starting with parallel or opposed spins."]}, "run_times": {"relaxation_and_ground_state": ["The learned potential PET-MAD, first guess at the structure, which DFT may not use (18 atoms): 17 s on 4 vCPUs (AMD EPYC).", "r²SCAN single point (18 atoms, 36 k-points, spin-polarised): 32 s on 4 vCPUs (Intel Xeon).", "r²SCAN single point, 12 runs: from 7 s to 55 s (both of those: 18 atoms, 150 k-points, spin-polarised, light settings) on 16 vCPUs, summing to 5.3 min.", "r²SCAN relaxation (18 atoms, 144 k-points, 6 steps): 10 s on 16 vCPUs (AMD EPYC).", "r²SCAN single point with band energies (18 atoms, 180 k-points, bands at 258 k-points): 12 s on 16 vCPUs (AMD EPYC).", "Together these used 94 vCPU-minutes."]}}